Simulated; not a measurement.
{"formula": "KAgP2O6", "space_group": "P2_1/c", "property": "Bader charges", "method": {"name": "r²SCAN, with Bader's analysis of the density", "program": "our DFT code", "known_error": "In our tests on over 100 crystals, our DFT code's and VASP's mean charges of an element differed by 0.01 e in the median, and by about 0.3 e at most, in perchlorates, where our DFT code's match a calculation with all the electrons."}, "notes": ["Sites are numbered by element in the order of the structure's list, and are given only where an element's atoms differ by 0.05 e or more.", "A Bader charge is not an oxidation state: in a salt it's usually smaller, and in an alloy it also counts how the atoms share the space.", "Our own script averages the atoms' charges, and gives any maximum of the density on a bond between two like atoms of a non-metal or metalloid to those atoms.", "The remaining notes are on the crystal's structure and ground state.", "r²SCAN puts Cu's and Ag's filled d levels too high, so such a compound's gap is typically 0.8 to 1.5 eV too narrow, and can close."], "structure": {"cell": {"a": 6.007, "b": 13.156, "c": 7.502, "beta": 94.71}, "sites": [["K", "4e", 0.2047, 0.1715, 0.2689], ["Ag", "4e", 0.311, 0.0264, 0.6925], ["P", "4e", 0.187, 0.6313, 0.8505], ["P", "4e", 0.3498, 0.674, 0.4953], ["O", "4e", 0.0393, 0.1518, 0.5898], ["O", "4e", 0.177, 0.6718, 0.6478], ["O", "4e", 0.2369, 0.6245, 0.3339], ["O", "4e", 0.2849, 0.527, 0.8631], ["O", "4e", 0.3675, 0.7051, 0.9559], ["O", "4e", 0.4206, 0.1449, 0.9341]], "relaxed_in": "r²SCAN", "starting_structure": "a measured one from the Crystallography Open Database"}, "values": {"mean_charges_e": {"K": 0.9, "Ag": 0.73, "P": 3.85, "O": -1.56}, "charges_of_unlike_sites_e": {"O1": -1.53, "O2": -1.61, "O3": -1.53, "O4": -1.52, "O5": -1.61, "O6": -1.54}, "mean_basin_volumes_Å3": {"K": 19.9, "Ag": 21.0, "P": 3.0, "O": 16.3}}, "ground_state": {"method": "r²SCAN", "program": "our DFT code", "energy_above_hull_meV_per_atom": 0, "magnetic_order": "none"}, "notes_on_the_results": {"notes": ["The basins leave out 2% of the cell, where the density is under 0.001 electrons per bohr³."]}, "run_times": {"this_property": ["Our DFT code, r²SCAN single point with Bader charges (40 atoms, 84 k-points): 35 s on 16 vCPUs (AMD EPYC)."]}}